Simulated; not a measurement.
{"formula": "Mn2Al", "space_group": "I4/mmm", "property": "phonon-limited electrical resistivity", "method": {"name": "An attempt at harmonic phonons and their coupling to each spin's electrons by linear response in PBEsol, without spin–orbit coupling", "program": "dft", "known_error": "It leaves out magnons and disorder of the spins, and in our tests it gave 0.24 to 0.79 times the measured resistivities of seven magnets that are ordered at 300 K, and Fe's current a polarisation of 21%, against 77% measured in a film (arXiv:2412.20531)."}, "notes": ["It's in PBEsol since we don't run r²SCAN's linear response on magnets.", "The remaining notes are on the crystal's structure and ground state.", "r²SCAN can give a metal moments that are too large, or that the real one lacks, and can choose the wrong order.", "r²SCAN's large moments on Mn made several metals' volumes over 5% too large in our tests."], "caution": "The crystal's structure or ground state is in some doubt; see the notes after the results.", "values": {"resistivity_300K_microohm_cm": null}, "structure": {"cell": {"a": 2.751, "c": 10.715}, "sites": [["Mn", "4e", 0, 0, 0.3328], ["Al", "2a", 0, 0, 0]], "relaxed_in": "r²SCAN", "starting_structure": "a calculated one from the Open Quantum Materials Database"}, "ground_state": {"method": "r²SCAN", "program": "dft", "energy_above_hull_meV_per_atom": 38, "magnetic_order": "antiferromagnetic"}, "notes_on_the_results": {"notes": ["No value is given. PBEsol loses its moments, so the response would be of another state than the ground state's. Either state may be the real one.", "The remaining notes are on the crystal's structure and ground state.", "The crystal's relaxation moved far from the starting structure."]}, "run_times": {"this_property": ["PBEsol single point (3 atoms, 243 k-points, spin-polarised): 4 s on 4 vCPUs (Intel Xeon 6975P-C).", "PBEsol relaxation, 4 runs (3 atoms): from 5 s (1,125 k-points, 2 steps) to 30 s (6,561 k-points, spin-polarised, 2 steps) on 4 vCPUs, summing to 78 s.", "Together these used 5.5 vCPU-minutes."]}}